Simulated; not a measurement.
{"formula": "YAuO2", "space_group": "P6_3/mmc", "property": "band gap", "method": {"name": "HSE06, without phonons or spin–orbit coupling, but for the values that name the coupling", "program": "dft", "known_error": "In our tests on 150 semiconductors to which it gave 1 to 4 eV, HSE06 missed the measured gap by 0.3 eV on average, and was up to about 1 eV too narrow in ionic ones."}, "notes": ["The change that spin–orbit coupling makes to the gap is from HSE06 made self-consistent with it.", "In our tests on 16 gaps under 4 eV, HSE06 with the coupling was 0.2 eV narrower than measured on average, and it can be 1 eV narrower in an ionic crystal."], "values": {"band_gap_eV": 3.65, "gap_type": "direct", "valence_top_at": "M", "conduction_bottom_at": "M", "least_direct_gap_eV": 3.65, "band_gap_with_spin_orbit_eV": 3.36, "least_direct_gap_with_spin_orbit_eV": 3.36}, "structure": {"cell": {"a": 3.556, "c": 12.05}, "sites": [["Y", "2a", 0, 0, 0], ["Au", "2c", "1/3", "2/3", 0.25], ["O", "4f", "1/3", "2/3", 0.0824]], "relaxed_in": "r²SCAN", "starting_structure": "a calculated one from the Materials Project"}, "ground_state": {"method": "r²SCAN", "program": "dft", "energy_above_hull_meV_per_atom": 59, "band_gap_eV": 3.07, "band_gap_with_spin_orbit_eV": 2.76, "magnetic_order": "none"}, "run_times": {"this_property": ["HSE06 single point with band energies, 2 runs (8 atoms): 5 s (50 k-points, bands at 1 k-point) and 18 s (54 k-points, bands at 3 k-points) on 16 vCPUs (AMD EPYC).", "HSE06+SOC single point with band energies (8 atoms, 50 k-points, bands at 1 k-point): 59 s on 16 vCPUs (Intel Xeon Platinum 8488C).", "Together these used 22 vCPU-minutes."]}}